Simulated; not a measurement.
{"formula": "In6S7", "space_group": "P2_1/m", "property": "relaxed structure and ground state", "method": {"name": "r²SCAN+D4", "program": "dft", "in_general": "The crystal is relaxed with density functional theory in a plane-wave PAW code, using r²SCAN+D4, with spin. That is r²SCAN, a meta-GGA functional, with the D4 correction for dispersion forces. DFT starts from a learned potential's guess (PET-MAD or PET-OMat) where that lies near the starting structure, and from the starting structure too where the guess goes far. A few collinear magnetic orders are tried wherever a moment survives, and the relaxation keeps the starting symmetry unless such an order lowers it. All this is at 0 K, for perfectly ordered crystals, without zero-point energy, spin–orbit coupling or a Hubbard U. D4 adds an attraction between pairs of atoms, whose strength goes by their elements, their numbers of neighbours and their estimated charges, and a term for triples. For many elements the pairs' strength can change abruptly with the number of neighbours, which put steps of up to 40 meV per atom in the energies of their measured crystals as we scaled the cells. Such steps turned up with Be, Na, Mg, K, Ca, Cr, Mn, Fe, Co, Ni, Rb, Sr, Tc, Ru, Pd, In, Sn, Cs, Ba, Eu, Re, Os, Tl and Pb, though seldom with some of them. Smaller ones, of up to about 7 meV per atom, also turned up with some of the other elements, most often Mo and W."}, "notes": ["The dispersion term of r²SCAN+D4 can change abruptly with an atom's number of neighbours. As we scaled measured crystals' cells, this put steps of up to 8 meV per atom in the energies of some with In. We didn't check this crystal or its elements' references for such a step. One could make its cell and energy wrong."], "structure": {"cell": {"a": 9.122, "b": 3.891, "c": 17.254, "beta": 101.86}, "sites": [["In", "2e", 0.0235, 0.25, 0.1043], ["In", "2e", 0.0664, 0.25, 0.6222], ["In", "2e", 0.3266, 0.25, 0.9688], ["In", "2e", 0.4667, 0.25, 0.7755], ["In", "2e", 0.6451, 0.25, 0.4534], ["In", "2e", 0.8157, 0.25, 0.6888], ["S", "2e", 0.1165, 0.25, 0.8466], ["S", "2e", 0.1653, 0.25, 0.4951], ["S", "2e", 0.2421, 0.25, 0.2272], ["S", "2e", 0.537, 0.25, 0.0901], ["S", "2e", 0.5566, 0.25, 0.5903], ["S", "2e", 0.7549, 0.25, 0.3247], ["S", "2e", 0.8314, 0.25, 0.9679]], "relaxed_in": "r²SCAN+D4", "starting_structure": "a measured one from the Crystallography Open Database", "before_relaxation": {"space_group": "P2_1/m", "cell": {"a": 9.09, "b": 3.887, "c": 17.192, "beta": 101.95}, "sites": [["In", "2e", 0.0213, 0.25, 0.1044], ["In", "2e", 0.0662, 0.25, 0.6214], ["In", "2e", 0.3281, 0.25, 0.9682], ["In", "2e", 0.4704, 0.25, 0.7747], ["In", "2e", 0.6447, 0.25, 0.4535], ["In", "2e", 0.8181, 0.25, 0.6889], ["S", "2e", 0.1174, 0.25, 0.8461], ["S", "2e", 0.1654, 0.25, 0.4947], ["S", "2e", 0.2403, 0.25, 0.2283], ["S", "2e", 0.5359, 0.25, 0.0895], ["S", "2e", 0.5562, 0.25, 0.5906], ["S", "2e", 0.7563, 0.25, 0.3257], ["S", "2e", 0.8311, 0.25, 0.9675]]}}, "values": {"volume_Å3_per_atom": 23.05, "density_g_per_cm3": 5.06, "formation_energy_eV_per_atom": -0.723, "band_gap_eV": 0.39, "least_direct_gap_eV": 0.39, "magnetic_order": "none"}, "measured": ["Measured at an unlisted temperature: a = 9.090 Å, b = 3.887 Å, c = 17.192 Å and β = 101.95° (Hogg and Duffin, Acta Crystallographica 23, 111, 1967; COD 2310405). The relaxed volume is 0.8% larger. In the measured cell, the relaxed fractional coordinates put every atom within 0.04 Å of its measured place."], "notes_on_the_results": {"notes": ["Relaxed In₆S₇: space group P2_1/m, 26 atoms in the primitive cell, 23.05 Å³ per atom, 5.06 g/cm³", "Neighbours: In1, In3 and In5 have 6 S at 2.53 to 2.79 Å [InS₆ octahedron, angles 84 to 99°]. In2 has 5 S (1 at 2.54, 2 at 2.58 and 2 at 3.25 Å) and 1 In at 2.76 Å [1 more S at 3.80 Å]. In4 has 7 S at 3.03 to 3.46 Å [1 more S at 3.65 Å]. In6 has 3 S (2 at 2.54 and 1 at 2.61 Å) and 1 In at 2.76 Å [InS₃, with angles of 96 and 100°]. S1 has 3 In (1 at 2.54 and 2 at 2.56 Å). S2 and S3 have 5 In (3 at 2.54 to 2.63 and 2 at 3.25 to 3.30 Å). S4 and S6 have 5 In (3 at 2.53 to 2.62 and 2 at 3.03 to 3.07 Å). S5 has 5 In (4 at 2.61 to 2.68 and 1 at 3.46 Å). S7 has 5 In (1 at 2.63, 2 at 2.78 and 2 at 2.79 Å).", "Formation energy: −0.723 eV per atom, from fcc In (space group Fm-3m, not its usual form) and orthorhombic S₈ (space group Fddd).", "Magnetism: no moments survive from a start with parallel spins.", "Band gap (r²SCAN+D4): 0.39 eV, direct, at the zone-boundary point k = (0, 0, 0.5). Here k is in the reciprocal axes of the conventional cell."]}, "run_times": {"this_calculation": ["The learned potential PET-MAD, first guess at the structure, which DFT may not use (26 atoms): 12 s on 4 vCPUs (Intel Xeon).", "r²SCAN+D4 single point (26 atoms, 16 k-points, spin-polarised): 19 s on 16 vCPUs (Intel Xeon).", "r²SCAN+D4 relaxation, 2 runs (26 atoms): 12 s (72 k-points, 3 steps) and 38 s (36 k-points, 9 steps) on 16 vCPUs.", "r²SCAN+D4 single point with band energies, 2 runs (26 atoms, 48 k-points): 9 s (bands at 18 k-points) and 30 s (bands at 82 k-points) on 16 vCPUs.", "Together these used 30 vCPU-minutes."]}}